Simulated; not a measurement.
{"formula": "Mg4Se3S", "space_group": "Pmn2_1", "property": "band gap", "method": {"name": "HSE06, without phonons or spin–orbit coupling, but for the values that name the coupling", "program": "dft", "known_error": "In our tests on 150 semiconductors to which it gave 1 to 4 eV, HSE06 missed the measured gap by 0.3 eV on average, and was up to about 1 eV too narrow in ionic ones."}, "notes": ["In our tests on 16 gaps under 4 eV, HSE06 with the coupling was 0.2 eV narrower than measured on average, and it can be 1 eV narrower in an ionic crystal."], "caution": "The crystal's structure or ground state is in some doubt; see the notes after the results.", "structure": {"cell": {"a": 8.321, "b": 7.206, "c": 6.701}, "sites": [["Mg", "2a", 0, 0.1542, 0], ["Mg", "2a", 0, 0.8302, 0.4825], ["Mg", "4b", 0.243, 0.6711, 0.0005], ["Se", "2a", 0, 0.1629, 0.6163], ["Se", "4b", 0.2492, 0.3322, 0.1168], ["S", "2a", 0, 0.8315, 0.1164]], "relaxed_in": "r²SCAN+rVV10", "starting_structure": "a calculated one from the Alexandria database"}, "values": {"band_gap_eV": 3.87, "gap_type": "direct", "valence_top_at": "Γ", "conduction_bottom_at": "Γ", "least_direct_gap_eV": 3.87, "band_gap_with_spin_orbit_eV": 3.78}, "ground_state": {"method": "r²SCAN+rVV10", "program": "dft", "energy_above_hull_meV_per_atom": 29, "band_gap_eV": 3.49, "magnetic_order": "none"}, "notes_on_the_results": {"notes": ["The gap with spin–orbit coupling is HSE06's, less the 0.09 eV that the coupling takes from the gap in r²SCAN on this structure.", "The remaining notes are on the crystal's structure and ground state.", "Learned potentials relaxed some other structures of this formula and put them higher, and DFT didn't calculate them, so one may still be lower."]}, "run_times": {"this_property": ["HSE06 single point (16 atoms, 3×3×3 k-mesh): 49 s on 16 vCPUs (AMD EPYC).", "r²SCAN single point, 2 runs (16 atoms): 12 s (24 k-points) and 39 s (96 k-points) on 4 vCPUs (AMD EPYC).", "r²SCAN single point with band energies (16 atoms, 24 k-points, bands at 72 k-points): 23 s on 16 vCPUs (AMD EPYC).", "r²SCAN single point with band energies, 2 runs (16 atoms, 24 k-points): 13 s (bands at 5 k-points) and 26 s (bands at 9 k-points) on 4 vCPUs (AMD EPYC).", "r²SCAN+SOC single point with band energies (16 atoms, 24 k-points, with a search for the band edges): 5.0 min on 16 vCPUs (AMD EPYC).", "Together these used 1.7 vCPU-hours.", "Of these, the runs added for a study of the band edges with spin–orbit coupling used 92 vCPU-minutes."]}}